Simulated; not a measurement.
{"formula": "HoAu2", "space_group": "I4/mmm", "property": "relaxed structure and ground state", "method": {"name": "r²SCAN0", "program": "our DFT code", "in_general": "The crystal is relaxed with density functional theory in our DFT code, a plane-wave PAW code, using r²SCAN0, a hybrid of r²SCAN with a quarter of exact exchange, with spin. DFT starts from a learned potential's guess (PET-MAD or PET-OMat) where that lies near the starting structure, and from the starting structure too where the guess goes far. A few collinear magnetic orders are tried wherever a moment survives, and the relaxation keeps the starting symmetry unless such an order lowers it. All this is at 0 K, for perfectly ordered crystals, without zero-point energy, spin–orbit coupling, a Hubbard U or long-range dispersion forces. Here r²SCAN relaxes each crystal first and searches its magnetic orders. r²SCAN0 then relaxes it again on a coarser k-mesh, and its energy is corrected to the usual mesh by the change that r²SCAN shows between the two. In HSE06, where we tested it, that leaves an error of about 2 meV per atom in an insulator, and up to 20 in a metal. Where both functionals give a crystal no moments and a gap of over 0.15 eV, and r²SCAN shows that the coarser mesh displaces its structure, that is corrected in the same way.", "caveats": ["Holding 4f in the core can leave false steps in formation energy against La and Lu, which keep it in the valence. We haven't measured them in r²SCAN0. A frozen 4f shell overstates the lanthanides' contraction. In our r²SCAN tests against measured cells, insulators' volumes were typically 2% too large with Pr or Nd and 1 to 2% too small with Dy to Tm, against 0.5% too large with Y, La or Lu.", "Our PAW files hold the 4f electrons of Ho in the core, as those of a trivalent ion, so its 4f moments and levels are left out unless a method treats that shell by name."]}, "notes": ["Ho is calculated as trivalent, with its 4f electrons held in the core, so their moment and levels are left out. Its PAW file is pslibrary's, regenerated by Quantum ESPRESSO 7.5's atomic code with an added f projector that was set by agreement with VASP.", "Holding 4f in the core can leave false steps in formation energy against La and Lu, which keep it in the valence. We haven't measured them in r²SCAN0. A frozen 4f shell overstates the lanthanides' contraction. In our r²SCAN tests against measured cells, insulators' volumes were typically 2% too large with Pr or Nd and 1 to 2% too small with Dy to Tm, against 0.5% too large with Y, La or Lu.", "r²SCAN0 began from r²SCAN's result, and ran on a coarser k-mesh. Its energy is corrected to the usual mesh by the change that r²SCAN shows between the two, which in a metal leaves it uncertain by 5 to 20 meV per atom."], "values": {"volume_Å3_per_atom": 20.26, "density_g_per_cm3": 15.27, "formation_energy_eV_per_atom": -0.957, "band_gap_eV": 0.0, "magnetic_order_without_4f_moments": "none"}, "structure": {"cell": {"a": 3.686, "c": 8.944}, "sites": [["Ho", "2a", 0, 0, 0], ["Au", "4e", 0, 0, 0.3352]], "relaxed_in": "r²SCAN0", "starting_structure": "a measured one from the Crystallography Open Database", "before_relaxation": {"space_group": "I4/mmm", "cell": {"a": 3.677, "c": 8.94}, "sites": [["Ho", "2a", 0, 0, 0], ["Au", "4e", 0, 0, 0.333]]}}, "measured": ["Measured at an unlisted temperature: a = 3.677 Å and c = 8.940 Å (Atoji, The Journal of Chemical Physics, 1972; COD 1510419). The relaxed volume is 0.5% larger. In the measured cell, the relaxed fractional coordinates put every atom within 0.02 Å of its measured place."], "notes_on_the_results": {"notes": ["Relaxed HoAu₂: space group I4/mmm, 3 atoms in the primitive cell, 20.26 Å³ per atom, 15.27 g/cm³", "Neighbours: Ho has 10 Au (8 at 2.99 and 2 at 3.00 Å) and 4 Ho at 3.69 Å. Au has 5 Au (1 at 2.95 and 4 at 3.02 Å) and 5 Ho (4 at 2.99 and 1 at 3.00 Å).", "Formation energy: −0.957 eV per atom, from hcp Ho (space group P6_3/mmc, with weak ferromagnetic 5d moments in r²SCAN0) and fcc Au (space group Fm-3m).", "Magnetism: no moments. Ho's 4f moment is left out, since its 4f electrons are held in the core. No lower state with moments came from a search in r²SCAN.", "r²SCAN had relaxed the crystal to 20.44 Å³ per atom.", "Band gap (r²SCAN0): none, so it is a metal."]}, "run_times": {"this_calculation": ["Our DFT code, r²SCAN single point, 6 runs (3 atoms): from 3 s (512 k-points, spin-polarised, light settings) to 8 s (3,888 k-points) on 4 vCPUs (AMD EPYC), summing to 28 s.", "Our DFT code, r²SCAN relaxation (3 atoms, 600 k-points, 6 steps): 6 s on 4 vCPUs (AMD EPYC).", "Our DFT code, r²SCAN relaxation (3 atoms, 3,888 k-points, 5 steps): 11 s on 16 vCPUs (Intel Xeon).", "Our DFT code, r²SCAN0 relaxation (3 atoms, 432 k-points, 4 steps): 2.8 min on 16 vCPUs (AMD EPYC).", "Together these used 51 vCPU-minutes."]}}